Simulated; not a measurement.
{"series": "Loss of Cl from MCl2(tmeda) as a radical, in the gas", "what_changes": "the central atom, M", "about": "These values are gathered from the members' own records, and the series may have further members that aren't given here. A pair of members is compared in the methods that have both. The methods disagree on it if two put it in opposite orders, each by more than any stated margin, and it's otherwise too close to tell if one is within that margin. Signs are counted likewise. A percentage is null where the mean size is within the margin. Agreement between methods doesn't show that they're right.", "quantities": [{"quantity": "the reaction's enthalpy at 298 K, in kJ/mol", "methods_and_checks": ["Single points, in Gaussian bases, on PBE0-D3(BJ) structures, with shared vibrational and spin–orbit terms. CCSD(T) is in a triple-zeta basis, with MP2's correction to quadruple zeta. A member may never have been made. The check that follows covers only the members that are marked as within it. On 30 measured transition metals' bond enthalpies (nearly all to F, Cl or methyl, and none of them to Zr or Hf), ωB97M-V is off by a mean of 18 kJ/mol (4.8%), and passes the marks that were set beforehand."], "members": [{"member": "CoCl2(tmeda)", "note": "It's within the check. The DFT code warned of CoCl(tmeda) in CCSD(T) (large singles), so that method's value is less sure.", "ωB97M-V": 418.0, "PBE0-D3(BJ)": 423.4, "r²SCAN-D4": 410.0, "ωB97M(2)": 391.6, "CCSD(T)": 418.7}, {"member": "NiCl2(tmeda)", "note": "It's within the check. The reaction energy by ωB97M(2) lies 46 kJ/mol outside the range of ωB97M-V, PBE0-D3(BJ) and r²SCAN-D4. Either side may be wrong, as where one determinant describes a species badly.", "ωB97M-V": 360.5, "PBE0-D3(BJ)": 360.4, "r²SCAN-D4": 370.9, "ωB97M(2)": 314.6, "CCSD(T)": 342.7}, {"member": "PdCl2(tmeda)", "ωB97M-V": 322.4, "PBE0-D3(BJ)": 328.1, "r²SCAN-D4": 348.3, "ωB97M(2)": 338.9, "CCSD(T)": 333.0}, {"member": "PtCl2(tmeda)", "ωB97M-V": 391.6, "PBE0-D3(BJ)": 391.0, "r²SCAN-D4": 394.1, "ωB97M(2)": 401.8, "CCSD(T)": 391.0}], "agreement": {"margin": 4.0, "all methods": {"on_each_member's_sign": {"agree": 4, "disagree": 0}, "on_each_pair's_order": {"agree": 4, "disagree": 2}}, "PBE0-D3(BJ) against ωB97M-V": {"on_each_member's_sign": {"agree": 4, "disagree": 0}, "on_each_pair's_order": {"agree": 6, "disagree": 0}, "mean_difference": 2.6, "mean_absolute_difference_as_percent_of_the_mean_size": 0.8, "mean_absolute_difference_in_changes_between_members_as_percent_of_their_mean_size": 7.7}, "r²SCAN-D4 against ωB97M-V": {"on_each_member's_sign": {"agree": 4, "disagree": 0}, "on_each_pair's_order": {"agree": 6, "disagree": 0}, "mean_difference": 7.7, "mean_absolute_difference_as_percent_of_the_mean_size": 3.1, "mean_absolute_difference_in_changes_between_members_as_percent_of_their_mean_size": 34.5}, "ωB97M(2) against ωB97M-V": {"on_each_member's_sign": {"agree": 4, "disagree": 0}, "on_each_pair's_order": {"agree": 4, "disagree": 2}, "mean_difference": -11.4, "mean_absolute_difference_as_percent_of_the_mean_size": 6.6, "mean_absolute_difference_in_changes_between_members_as_percent_of_their_mean_size": 70.4}, "CCSD(T) against ωB97M-V": {"on_each_member's_sign": {"agree": 4, "disagree": 0}, "on_each_pair's_order": {"agree": 6, "disagree": 0}, "mean_difference": -1.78, "mean_absolute_difference_as_percent_of_the_mean_size": 2.0, "mean_absolute_difference_in_changes_between_members_as_percent_of_their_mean_size": 27.2}}}, {"quantity": "the length of the bond that breaks, in Å", "methods_and_checks": ["Relaxed in PBE0-D3(BJ), in the DFT code. On 33 measured gas-phase bond lengths, PBE0-D3(BJ) is off by a mean of 0.009 Å (0.5%), and passes the marks that were set beforehand."], "members": [{"member": "CoCl2(tmeda)", "PBE0-D3(BJ)": 2.201}, {"member": "NiCl2(tmeda)", "PBE0-D3(BJ)": 2.202}, {"member": "PdCl2(tmeda)", "PBE0-D3(BJ)": 2.268}, {"member": "PtCl2(tmeda)", "PBE0-D3(BJ)": 2.276}]}]}